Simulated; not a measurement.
{"subject": "Diffusion of one Au adatom on Re(0001)", "series": ["Adatoms on Re(0001), in which the adatom changes", "Au adatoms on metals' close-packed faces, in which the substrate's metal changes"], "substrate": "The cell has Re₆₄ and one adatom, in 11.01 × 11.01 Å at 60°, and is 22.2 Å high. It was cut from the hcp crystal (a = 2.752 Å in r²SCAN+rVV10, and r²SCAN+rVV10's c/a of 1.618), with close-packed rows along x, and its lowest 32 atoms are held. The clean slab was relaxed in each semilocal method, also from one random shake, which found nothing lower by over 0.02 eV. No other reconstruction was tried, whatever the real face does.", "method": {"r²SCAN+rVV10": "Plane-wave PAW in the DFT code, with a cutoff of 450 eV (the middle of a smooth one), 3 × 3 k-points centred on Γ, Gaussian smearing of 0.15 eV extrapolated to zero, and a dipole correction. Sites and saddles were run without spin, unless a test of each found a lower magnetic state. Each site and saddle is converged to 0.03 eV/Å on DFT's own forces, and each saddle's DFT curvature along its path is negative or nearly zero, unless a doubt says otherwise. Forces had an SCF tolerance of 1e-6 eV an atom, which is looser than the default. Each energy had the default, and the program's search for lower electronic states.", "PBEsol": "Converged in the same way at its own lattice constant (-0.0%), with a cutoff of 420 eV. Its points began at r²SCAN+rVV10's, and it had no search of its own for other sites or paths.", "RPBE": "Converged in the same way at its own lattice constant (+1.2%), with a cutoff of 420 eV. Its points began at r²SCAN+rVV10's, and it had no search of its own for other sites or paths.", "search": "The learned potential PET-MAD-S v1.6.0 and then PET-OMAD-S v1.0.0, corrected to this case's 12 r²SCAN+rVV10 points, proposed the structures. From 6 unlike places it found 2 sites and traced 2 paths between sites, and 4 exchanges with one surface atom, of which DFT followed the lowest if it came within about 0.6 eV of the hops. Every energy here is DFT's, but which sites a saddle joins, and the stability of each point in other directions, rest on that corrected potential. An exchange that DFT didn't follow can still end far below the adatom's lowest site.", "left_out": "The energies have no zero-point or thermal part, and no spin–orbit coupling. The cell is neutral, and the surface has no defects but those named."}, "known_errors": ["Against 87 measured barriers on flat faces, mostly of metals, r²SCAN+rVV10's median error is 26% (0.08 eV), more often too high than too low, which misses our mark of 20%. Between cases that share an adatom or a substrate and differ by over 0.1 eV, it has the right order in 169 of 186 pairs, with a mean error of 47% of the mean difference. The measurements have errors too, and those of different laboratories sometimes differ severalfold. On the 67 that all three have, the median errors are 25% in r²SCAN+rVV10, 26% in PBEsol and 19% in RPBE.", "Against 26 measured adsorption energies of metal atoms, nearly all on metals, r²SCAN+rVV10's median error is 26% (0.53 eV; always guessing the measured median gives 15%), and it binds too strongly in 21. That misses our mark of 10%.", "A harder search from other starts, begun on another potential, was made for 24 random cases of this sort. It changed none of 31 barriers by over 0.03 eV, and 2 more had a value in only one of the searches. Rearranged structures are only met by chance, and it met one over 0.1 eV below the usual search's lowest in 1 of those cases. In one its lowest site was 1.6 eV (20%) higher.", "In 15 random cases on flat metals, two more layers with a finer k-mesh and more vacuum changed barriers by a mean of 0.01 eV (2% of their mean size) and at most 0.03 eV, and adsorption energies by a mean of 0.04 eV (1% or less of their mean size) and at most 0.14 eV. In 1 case the larger cell gave no barrier. In one more the two cells' lowest sites were unlike structures, 2.8 eV apart.", "In 11 random cases on flat metals, a wider cell changed barriers by a mean of 0.01 eV (3% of their mean size) and at most 0.07 eV, and adsorption energies by a mean of 0.04 eV (1% of their mean size) and at most 0.11 eV. In one more the two cells' lowest sites were unlike structures, 1.1 eV apart."], "meanings": "An adsorption energy is from the clean slab and the free atom, and is negative where the atom binds. A barrier for hopping is the highest saddle on the lowest route that was found from the adatom's lowest site to a copy of it, less that site's energy. A structure counts as rearranged, and not as a site, if an atom of the slab has left its place, or if the adatom lies over 2 Å below where it would touch the slab from above (by covalent radii).", "energies_eV": {"barrier for hopping, in the easiest direction": {"r²SCAN+rVV10": 0.232, "PBEsol": 0.235, "RPBE": 0.18}, "adsorption energy": {"r²SCAN+rVV10": -3.928, "PBEsol": -3.834, "RPBE": -2.908}}, "agreement_between_methods": ["The barrier for hopping spans 0.055 eV among these 3 methods, or 26% of their mean size.", "The adsorption energy spans 1.020 eV among these 3 methods, or 29% of their mean size.", "They agree on the sign of each energy that more than one of them gives."], "rates_per_second": {"about": "At 25, 100, 250 and 400 °C, for crossing one copy of that saddle from the site that its barrier counts from, by transition-state theory with no tunnelling or recrossing. Every method takes r²SCAN+rVV10's prefactors, which treat the adatom alone, on a held slab, as a quantum harmonic oscillator. The prefactors haven't been checked against measurements, and an error of 0.1 eV in a barrier changes a rate 49-fold at 25 °C and 5.6-fold at 400 °C.", "hopping, in the easiest direction": {"prefactor": "1.4e12, 1.4e12, 1.4e12, 1.4e12 (from vibrations of 1.6, 1.6 and 3.6 THz at the site, and 1.8 and 3.6 THz across the saddle)", "r²SCAN+rVV10": "1.7e8, 1.1e9, 8.4e9, 2.6e10", "PBEsol": "1.5e8, 9.7e8, 7.8e9, 2.5e10", "RPBE": "1.3e9, 5.3e9, 2.7e10, 6.5e10", "fastest_over_slowest": "8.5, 5.5, 3.4, 2.6"}}, "routes_in_r²SCAN+rVV10": {"barrier for hopping, in the easiest direction": "Routes of this height span the whole plane. On the corrected potential one of them has 2 moves, of 1.6 and 1.6 Å, and advances by (1.4, 2.4) Å."}, "sites_and_saddles_in_r²SCAN+rVV10": {"lowest site": {"place": "an hcp hollow (above an atom of the second layer)", "nearest_neighbours_A": "3 Re at 2.70", "height_over_the_clean_slab's_outermost_atom_A": 2.18, "most_displaced_atom_of_the_slab": "Re, by 0.06 Å", "adatom's_Bader_charge_e": -0.35, "adatom's_Hirshfeld_moment_muB": 0.0, "change_in_the_work_function_eV": -0.26, "atoms_around_the_adatom_A": "Au 0.00 0.00 0.00; Re -1.41 -0.82 -2.15; Re 0.00 1.63 -2.15; Re 1.41 -0.82 -2.15; Re -2.76 1.59 -2.18; Re 0.00 -3.19 -2.18; Re 2.76 1.59 -2.18"}, "saddle of the hop": {"energy_over_the_lowest_site_eV": 0.232, "place": "0.2 Å from a bridge", "nearest_neighbours_A": "2 Re at 2.65, 1 Re at 3.12", "height_over_the_clean_slab's_outermost_atom_A": 2.26, "most_displaced_atom_of_the_slab": "Re, by 0.04 Å", "adatom's_Bader_charge_e": -0.34, "adatom's_Hirshfeld_moment_muB": 0.0, "change_in_the_work_function_eV": -0.23, "adatom's_rough_share_of_the_motion_along_the_path": 0.97, "atoms_around_the_adatom_A": "Au 0.00 0.00 0.00; Re 0.55 -1.31 -2.24; Re -0.86 1.13 -2.24; Re 1.89 1.09 -2.22; Re -2.22 -1.28 -2.24; Re 3.28 -1.29 -2.27; Re 0.53 3.49 -2.26"}, "other site 1": {"energy_over_the_lowest_site_eV": 0.177, "place": "an fcc hollow (above no atom of the second layer)", "nearest_neighbours_A": "1 Re at 2.73, 2 Re at 2.74", "height_over_the_clean_slab's_outermost_atom_A": 2.26, "most_displaced_atom_of_the_slab": "Re, by 0.04 Å", "adatom's_Bader_charge_e": -0.34, "adatom's_Hirshfeld_moment_muB": 0.0, "change_in_the_work_function_eV": -0.24, "atoms_around_the_adatom_A": "Au 0.00 0.00 0.00; Re 0.00 -1.60 -2.22; Re 1.39 0.81 -2.22; Re -1.39 0.81 -2.22; Re 2.76 -1.59 -2.26; Re -2.76 -1.59 -2.26; Re 0.00 3.19 -2.26"}}, "clean_surface": {"work_function_eV": {"r²SCAN+rVV10": 5.11, "PBEsol": 5.07, "RPBE": 4.8}, "top_layer's_d_band_centre_from_the_Fermi_level_eV": {"r²SCAN+rVV10": {"Re": -0.39}}}, "free_atom": {"moment_muB": {"r²SCAN+rVV10": 1.0, "PBEsol": 1.0, "RPBE": 1.0}}, "run_times": ["r²SCAN+rVV10 relaxation of a bulk metal in the DFT code (2 atoms): 15 s on 8 vCPUs (AMD EPYC).", "r²SCAN+rVV10 relaxation of a clean slab (64 atoms): 492 s on 16 vCPUs (AMD EPYC).", "search for sites and paths on the learned potential PET-MAD-S v1.6.0 (65 atoms): 303 s on 8 vCPUs (AMD EPYC).", "r²SCAN+rVV10 single points that steer the search in the DFT code, 2 runs (65 atoms): 9 to 15 s each on one H100.", "search for sites and paths on the learned potential PET-OMAD-S v1.0.0, corrected to the DFT points so far, 2 runs (65 atoms): 90 to 149 s each on 8 vCPUs (AMD EPYC).", "r²SCAN+rVV10 points that settle a minimum, and its search for lower states, in the DFT code, 2 runs (65 atoms): 36 to 53 s each on one H100.", "r²SCAN+rVV10 points that settle a saddle, and its search for lower states, in the DFT code (65 atoms): 42 s on one H100.", "r²SCAN+rVV10 single point of a clean slab, with the search for lower states, in the DFT code (64 atoms): 367 s on 16 vCPUs (AMD EPYC).", "r²SCAN+rVV10 states of a free atom in the DFT code (1 atoms): 21 s on 8 vCPUs (AMD EPYC).", "r²SCAN+rVV10 single points for the adatom's vibrations in the DFT code, 2 runs (65 atoms): 22 to 31 s each on one H100.", "PBEsol relaxation of a bulk metal in the DFT code (2 atoms): 9 s on 8 vCPUs (AMD EPYC).", "PBEsol relaxation of a clean slab, 2 runs (64 atoms): 19 to 189 s each on 16 vCPUs (AMD EPYC).", "PBEsol single point of a clean slab, with the search for lower states, in the DFT code (64 atoms): 184 s on 16 vCPUs (AMD EPYC).", "PBEsol states of a free atom in the DFT code (1 atoms): 10 s on 8 vCPUs (AMD EPYC).", "PBEsol points that settle a minimum, and its search for lower states, in the DFT code, 2 runs (65 atoms): 33 to 45 s each on one H100.", "PBEsol points that settle a saddle, and its search for lower states, in the DFT code (65 atoms): 39 s on one H100.", "RPBE relaxation of a bulk metal in the DFT code (2 atoms): 8 s on 8 vCPUs (AMD EPYC).", "RPBE relaxation of a clean slab, 2 runs (64 atoms): 14 to 177 s each on 16 vCPUs (AMD EPYC).", "RPBE single point of a clean slab, with the search for lower states, in the DFT code (64 atoms): 188 s on 16 vCPUs (AMD EPYC).", "RPBE states of a free atom in the DFT code (1 atoms): 9 s on 8 vCPUs (AMD EPYC).", "RPBE points that settle a minimum, and its search for lower states, in the DFT code, 2 runs (65 atoms): 25 to 31 s each on one H100.", "RPBE points that settle a saddle, and its search for lower states, in the DFT code (65 atoms): 27 s on one H100."]}